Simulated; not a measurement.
{"formula": "Na2Ba2SrAl4F20", "space_group": "P2_1/c", "property": "effective masses", "method": {"name": "r²SCAN without spin–orbit coupling or phonons, as the bare bands' conductivity masses, averaged over each edge's carriers at 300 K", "program": "The DFT code and BoltzTraP2 26.3.1", "known_error": "We have no test on bands as narrow as its holes', whose masses depend strongly on the functional, and whose real carriers often hop as small polarons, while in our tests the electrons' masses of 12 semiconductors were 8% off HSE06's."}, "notes": ["A carrier's mass is the harmonic mean over directions.", "The distance to the next band is the least at one k-point, among the states within 0.1 eV of the edge.", "A density-of-states mass gives the effective density of states at 300 K, and can lie under the conductivity mass where a band isn't parabolic.", "Values are capped at 50 mₑ. A heavier mass is only rough, and the interpolation's noise can make it far too light.", "The remaining notes are on the crystal's structure and ground state.", "The gap of a halide in r²SCAN is typically 25 to 35% too narrow, by our tests."], "structure": {"cell": {"a": 5.233, "b": 20.233, "c": 8.735, "beta": 126.23}, "sites": [["Na", "4e", 0.2291, 0.0901, 0.7338], ["Ba", "4e", 0.0264, 0.2223, 0.0071], ["Sr", "2a", 0, 0, 0], ["Al", "4e", 0.2983, 0.6012, 0.2851], ["Al", "4e", 0.4787, 0.6374, 0.961], ["F", "4e", 0.0983, 0.6762, 0.8404], ["F", "4e", 0.121, 0.0995, 0.423], ["F", "4e", 0.184, 0.6043, 0.4421], ["F", "4e", 0.3088, 0.6891, 0.2791], ["F", "4e", 0.3082, 0.5136, 0.2998], ["F", "4e", 0.2888, 0.1021, 0.0153], ["F", "4e", 0.3119, 0.5672, 0.8066], ["F", "4e", 0.3413, 0.2067, 0.3827], ["F", "4e", 0.42, 0.5959, 0.1247], ["F", "4e", 0.4605, 0.1775, 0.6996]], "relaxed_in": "r²SCAN", "starting_structure": "a calculated one from the Materials Project"}, "values": {"electron_mass_mₑ": 0.59, "electron_masses_by_direction_mₑ": {"at 6° from a": 0.54, "at 6° from the normal to the ab plane": 0.58, "along b": 0.65}, "electron_density_of_states_mass_mₑ": 0.58, "effective_density_of_conduction_states_at_300_K_per_cm3": 1.1e+19, "conduction_bottom_at": "Γ", "distance_to_the_next_conduction_band_eV": 0.1, "hole_mass_mₑ": 23, "hole_masses_by_direction_mₑ": {"at 6° from the normal to the ab plane": 15, "at 6° from a": 22, "along b": "over 50"}, "hole_density_of_states_mass_mₑ": 11, "effective_density_of_valence_states_at_300_K_per_cm3": 9e+20, "valence_top_at": "Γ", "distance_to_the_next_valence_band_eV": 0.0}, "ground_state": {"method": "r²SCAN", "program": "dft", "energy_above_hull_meV_per_atom": 1, "magnetic_order": "none"}, "notes_on_the_results": {"notes": ["Holes, whose edge lies at Γ: 14.7 mₑ at 6° from the normal to the ab plane, 21.6 at 6° from a and 60 along b, with a harmonic mean of 22.9. Their density-of-states mass, with all bands and valleys, is 10.8 mₑ. At the edge's own wavevector, the next band lies 0.03 eV lower. Among the states within 0.1 eV of the edge, that vertical distance falls to zero."]}, "run_times": {"this_property": ["r²SCAN single point with band energies, 6 runs (58 atoms, 16 k-points): from 29 s (bands at 32 k-points) to 3.2 min (bands at 320 k-points) on 16 vCPUs (AMD EPYC), summing to 8.5 min.", "BoltzTraP2, band interpolation and Boltzmann transport (58 atoms, 30 bands, 275 irreducible k-points): 28 s on 4 vCPUs (AMD EPYC).", "Together these used 2.3 vCPU-hours."]}}